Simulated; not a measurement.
{"formula": "C16H15AgN4O3S", "space_group": "P-1", "property": "band gap", "method": {"name": "HSE06, without phonons or spin–orbit coupling, but for the values that name the coupling", "program": "dft", "known_error": "In our tests on 80 compounds of Cu or Ag, HSE06 missed the measured gap by 0.35 eV on average, and was usually too narrow."}, "notes": ["Coordinates of k are in the reciprocal axes of the conventional cell."], "structure": {"cell": {"a": 6.834, "b": 9.959, "c": 12.676, "alpha": 89.19, "beta": 100.85, "gamma": 96.14}, "sites": [["Ag", "2i", 0.0749, 0.0782, 0.1959], ["C", "2i", 0.0732, 0.3935, 0.3121], ["C", "2i", 0.0794, 0.5259, 0.3426], ["C", "2i", 0.0906, 0.4015, 0.6835], ["C", "2i", 0.1105, 0.6683, 0.7441], ["C", "2i", 0.1245, 0.6501, 0.0893], ["C", "2i", 0.2343, 0.9072, 0.4362], ["C", "2i", 0.2769, 0.8175, 0.5185], ["C", "2i", 0.2703, 0.4596, 0.7402], ["C", "2i", 0.2827, 0.5962, 0.7709], ["C", "2i", 0.3637, 0.9223, 0.3619], ["C", "2i", 0.3783, 0.1109, 0.7164], ["C", "2i", 0.4447, 0.7424, 0.5285], ["C", "2i", 0.4337, 0.6915, 0.8232], ["C", "2i", 0.4275, 0.2445, 0.5436], ["C", "2i", 0.4496, 0.9391, 0.8603], ["C", "2i", 0.4676, 0.1533, 0.6292], ["O", "2i", 0.07, 0.1562, 0.8605], ["O", "2i", 0.1398, 0.2355, 0.0466], ["O", "2i", 0.1782, 0.8968, 0.0254], ["N", "2i", 0.1546, 0.7976, 0.7774], ["N", "2i", 0.3495, 0.8075, 0.8247], ["N", "2i", 0.3525, 0.0042, 0.2761], ["N", "2i", 0.4908, 0.0191, 0.7691], ["H", "2i", 0.0092, 0.573, 0.1059], ["H", "2i", 0.0736, 0.2965, 0.6592], ["H", "2i", 0.1069, 0.9655, 0.428], ["H", "2i", 0.181, 0.8035, 0.5776], ["H", "2i", 0.1937, 0.6181, 0.0244], ["H", "2i", 0.2021, 0.3367, 0.3304], ["H", "2i", 0.2173, 0.5775, 0.3871], ["H", "2i", 0.237, 0.6725, 0.1617], ["H", "2i", 0.2501, 0.1383, 0.7465], ["H", "2i", 0.3005, 0.303, 0.5352], ["H", "2i", 0.351, 0.9904, 0.9004], ["H", "2i", 0.3984, 0.4023, 0.7607], ["H", "2i", 0.4091, 0.0744, 0.0866], ["H", "2i", 0.4107, 0.3128, 0.1407], ["H", "2i", 0.4694, 0.6723, 0.5947], ["S", "2i", 0.0149, 0.8007, 0.0488]], "relaxed_in": "r²SCAN+rVV10", "starting_structure": "a measured one from the Crystallography Open Database"}, "values": {"band_gap_eV": 3.37, "gap_type": "indirect", "valence_top_at": "zone-boundary point k = (−0.5, 0.5, 0.5)", "conduction_bottom_at": "zone-boundary point k = (0, 0.5, 0)", "least_direct_gap_eV": 3.44, "least_direct_gap_at": "zone-boundary point k = (0, 0.5, −0.5)", "band_gap_with_spin_orbit_eV": 3.35}, "ground_state": {"method": "r²SCAN+rVV10", "program": "dft", "energy_above_hull_meV_per_atom": 260, "band_gap_eV": 2.49, "magnetic_order": "none"}, "notes_on_the_results": {"notes": ["The gap with spin–orbit coupling is HSE06's, less the 0.02 eV that the coupling takes from the gap in r²SCAN on this structure."]}, "run_times": {"this_property": ["HSE06 single point with band energies (80 atoms, 12 k-points, bands at 7 k-points): 58 s on 32 vCPUs (AMD EPYC).", "r²SCAN single point, 2 runs (80 atoms): 15 s (16 k-points) and 27 s (60 k-points) on 16 vCPUs (AMD EPYC).", "r²SCAN single point with band energies, 3 runs (80 atoms, 16 k-points): from 19 s (bands at 15 k-points) to 44 s (bands at 83 k-points) on 16 vCPUs (AMD EPYC), summing to 95 s.", "r²SCAN+SOC single point with band energies (80 atoms, 16 k-points, with a search for the band edges over many further k-points): 68 s on 16 vCPUs (AMD EPYC).", "Together these used 86 vCPU-minutes.", "Of these, the runs added for a study of the band edges with spin–orbit coupling (methods run: r²SCAN, r²SCAN+SOC) used 55 vCPU-minutes.", "A calculation may also rest on runs that weren't added for it."]}}